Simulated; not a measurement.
{"series": "Ions by the loss of NMe2 from Al(NMe2)ₙ, in the gas", "what_changes": "the number of NMe2 ligands, n", "about": "These values are gathered from the members' own records, and the series may have further members that aren't given here. A pair of members is compared in the methods that have both. The methods disagree on it if two put it in opposite orders, each by more than any stated margin, and it's otherwise too close to tell if one is within that margin. Signs are counted likewise. A percentage is null where the mean size is within the margin. Agreement between methods doesn't show that they're right.", "quantities": [{"quantity": "the threshold at 0 K of dissociative attachment, with the electron on what is lost, in eV", "methods_and_checks": ["A threshold is the least energy that an electron has to bring for the parts at rest, with no barrier or resonance calculated, and a negative one means that the step gives out energy. Single points in PySCF, in a triple-zeta basis with diffuse functions (quadruple zeta for CCSD(T)), on ωB97X-D3(BJ) structures, with a shared spin–orbit shift and, unless the value is vertical, zero-point energy. A member may never have been made. Each ion has the lowest form that any start reached. Other isomers weren't searched for, and may lie lower. Thresholds of attachment aren't checked against measurements."], "members": [{"member": "e⁻ + Al(NMe2) → Al + NMe2⁻", "ωB97M-V": 3.34, "PBE0-D3(BJ)": 3.2, "r²SCAN-D4": 3.13, "B2GP-PLYP-D3(BJ)": 3.31, "CCSD(T)": 3.3}, {"member": "e⁻ + Al(NMe2)2 → Al(NMe2) + NMe2⁻", "ωB97M-V": 1.33, "PBE0-D3(BJ)": 1.57, "r²SCAN-D4": 1.66, "B2GP-PLYP-D3(BJ)": 1.55, "CCSD(T)": 1.5}, {"member": "e⁻ + Al(NMe2)3 → Al(NMe2)2 + NMe2⁻", "ωB97M-V": 3.61, "PBE0-D3(BJ)": 3.35, "r²SCAN-D4": 3.23, "B2GP-PLYP-D3(BJ)": 3.51, "CCSD(T)": 3.51}], "agreement": {"margin": 0.05, "all methods": {"on_each_member's_sign": {"agree": 3, "disagree": 0}, "on_each_pair's_order": {"agree": 3, "disagree": 0}}, "PBE0-D3(BJ) against ωB97M-V": {"on_each_member's_sign": {"agree": 3, "disagree": 0}, "on_each_pair's_order": {"agree": 3, "disagree": 0}, "mean_difference": -0.0533, "mean_absolute_difference_as_percent_of_the_mean_size": 7.7, "mean_absolute_difference_in_changes_between_members_as_percent_of_their_mean_size": 21.9}, "r²SCAN-D4 against ωB97M-V": {"on_each_member's_sign": {"agree": 3, "disagree": 0}, "on_each_pair's_order": {"agree": 3, "disagree": 0}, "mean_difference": -0.0867, "mean_absolute_difference_as_percent_of_the_mean_size": 11.1, "mean_absolute_difference_in_changes_between_members_as_percent_of_their_mean_size": 31.1}, "B2GP-PLYP-D3(BJ) against ωB97M-V": {"on_each_member's_sign": {"agree": 3, "disagree": 0}, "on_each_pair's_order": {"agree": 3, "disagree": 0}, "mean_difference": 0.03, "mean_absolute_difference_as_percent_of_the_mean_size": 4.2, "mean_absolute_difference_in_changes_between_members_as_percent_of_their_mean_size": 14.0}, "CCSD(T) against ωB97M-V": {"on_each_member's_sign": {"agree": 3, "disagree": 0}, "on_each_pair's_order": {"agree": 3, "disagree": 0}, "mean_difference": 0.01, "mean_absolute_difference_as_percent_of_the_mean_size": 3.7, "mean_absolute_difference_in_changes_between_members_as_percent_of_their_mean_size": 11.8}}}, {"quantity": "the threshold at 0 K of dissociative ionisation, in eV", "methods_and_checks": ["A threshold is the least energy that an electron has to bring for the parts at rest, with no barrier or resonance calculated, and a negative one means that the step gives out energy. Single points in PySCF, in a triple-zeta basis with diffuse functions (quadruple zeta for CCSD(T)), on ωB97X-D3(BJ) structures, with a shared spin–orbit shift and, unless the value is vertical, zero-point energy. A member may never have been made. Each ion has the lowest form that any start reached. Other isomers weren't searched for, and may lie lower. The check that follows covers only the members that are marked as within it. On 16 measured thresholds of dissociative ionisation (of halomethanes, three hydrides and three carbonyls), ωB97M-V is off by a mean of 0.25 eV (2.1%), which passes the limit of 3% that was set beforehand, as do its trends."], "members": [{"member": "e⁻ + Al(NMe2) → Al⁺ + NMe2 + 2 e⁻", "ωB97M-V": 9.46, "PBE0-D3(BJ)": 9.68, "r²SCAN-D4": 9.69, "B2GP-PLYP-D3(BJ)": 9.66, "CCSD(T)": 9.77}, {"member": "e⁻ + Al(NMe2)2 → Al(NMe2)⁺ + NMe2 + 2 e⁻", "note": "ωB97M-V is 0.42 eV from CCSD(T) for this value, so the main value is unsure.", "ωB97M-V": 9.5, "PBE0-D3(BJ)": 9.67, "r²SCAN-D4": 9.77, "B2GP-PLYP-D3(BJ)": 9.8, "CCSD(T)": 9.92}, {"member": "e⁻ + Al(NMe2)3 → Al(NMe2)2⁺ + NMe2 + 2 e⁻", "ωB97M-V": 10.22, "PBE0-D3(BJ)": 10.11, "r²SCAN-D4": 10.06, "B2GP-PLYP-D3(BJ)": 10.18, "CCSD(T)": 10.29}], "agreement": {"margin": 0.05, "all methods": {"on_each_member's_sign": {"agree": 3, "disagree": 0}, "on_each_pair's_order": {"agree": 2, "disagree": 0, "too_close_to_tell": 1}}, "PBE0-D3(BJ) against ωB97M-V": {"on_each_member's_sign": {"agree": 3, "disagree": 0}, "on_each_pair's_order": {"agree": 2, "disagree": 0, "too_close_to_tell": 1}, "mean_difference": 0.0933, "mean_absolute_difference_as_percent_of_the_mean_size": 1.7, "mean_absolute_difference_in_changes_between_members_as_percent_of_their_mean_size": 43.4}, "r²SCAN-D4 against ωB97M-V": {"on_each_member's_sign": {"agree": 3, "disagree": 0}, "on_each_pair's_order": {"agree": 2, "disagree": 0, "too_close_to_tell": 1}, "mean_difference": 0.113, "mean_absolute_difference_as_percent_of_the_mean_size": 2.3, "mean_absolute_difference_in_changes_between_members_as_percent_of_their_mean_size": 56.6}, "B2GP-PLYP-D3(BJ) against ωB97M-V": {"on_each_member's_sign": {"agree": 3, "disagree": 0}, "on_each_pair's_order": {"agree": 2, "disagree": 0, "too_close_to_tell": 1}, "mean_difference": 0.153, "mean_absolute_difference_as_percent_of_the_mean_size": 1.9, "mean_absolute_difference_in_changes_between_members_as_percent_of_their_mean_size": 44.7}, "CCSD(T) against ωB97M-V": {"on_each_member's_sign": {"agree": 3, "disagree": 0}, "on_each_pair's_order": {"agree": 2, "disagree": 0, "too_close_to_tell": 1}, "mean_difference": 0.267, "mean_absolute_difference_as_percent_of_the_mean_size": 2.7, "mean_absolute_difference_in_changes_between_members_as_percent_of_their_mean_size": 46.1}}}, {"quantity": "the threshold at 0 K of dissociative attachment, with the electron on what remains, in eV", "methods_and_checks": ["A threshold is the least energy that an electron has to bring for the parts at rest, with no barrier or resonance calculated, and a negative one means that the step gives out energy. Single points in PySCF, in a triple-zeta basis with diffuse functions (quadruple zeta for CCSD(T)), on ωB97X-D3(BJ) structures, with a shared spin–orbit shift and, unless the value is vertical, zero-point energy. A member may never have been made. Each ion has the lowest form that any start reached. Other isomers weren't searched for, and may lie lower. Thresholds of attachment aren't checked against measurements."], "members": [{"member": "e⁻ + Al(NMe2) → Al⁻ + NMe2", "ωB97M-V": 3.48, "PBE0-D3(BJ)": 3.09, "r²SCAN-D4": 2.95, "B2GP-PLYP-D3(BJ)": 3.47, "CCSD(T)": 3.37}, {"member": "e⁻ + Al(NMe2)3 → Al(NMe2)2⁻ + NMe2", "ωB97M-V": 2.79, "PBE0-D3(BJ)": 2.65, "r²SCAN-D4": 2.59, "B2GP-PLYP-D3(BJ)": 2.9, "CCSD(T)": 2.8}], "agreement": {"margin": 0.05, "all methods": {"on_each_member's_sign": {"agree": 2, "disagree": 0}, "on_each_pair's_order": {"agree": 1, "disagree": 0}}, "PBE0-D3(BJ) against ωB97M-V": {"on_each_member's_sign": {"agree": 2, "disagree": 0}, "on_each_pair's_order": {"agree": 1, "disagree": 0}, "mean_difference": -0.265, "mean_absolute_difference_as_percent_of_the_mean_size": 8.5, "mean_absolute_difference_in_changes_between_members_as_percent_of_their_mean_size": 36.2}, "r²SCAN-D4 against ωB97M-V": {"on_each_member's_sign": {"agree": 2, "disagree": 0}, "on_each_pair's_order": {"agree": 1, "disagree": 0}, "mean_difference": -0.365, "mean_absolute_difference_as_percent_of_the_mean_size": 11.6, "mean_absolute_difference_in_changes_between_members_as_percent_of_their_mean_size": 47.8}, "B2GP-PLYP-D3(BJ) against ωB97M-V": {"on_each_member's_sign": {"agree": 2, "disagree": 0}, "on_each_pair's_order": {"agree": 1, "disagree": 0}, "mean_difference": 0.05, "mean_absolute_difference_as_percent_of_the_mean_size": 1.9, "mean_absolute_difference_in_changes_between_members_as_percent_of_their_mean_size": 17.4}, "CCSD(T) against ωB97M-V": {"on_each_member's_sign": {"agree": 2, "disagree": 0}, "on_each_pair's_order": {"agree": 1, "disagree": 0}, "mean_difference": -0.05, "mean_absolute_difference_as_percent_of_the_mean_size": 1.9, "mean_absolute_difference_in_changes_between_members_as_percent_of_their_mean_size": 17.4}}}]}